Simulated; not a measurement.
{"formula": "Li2MnSnS4", "space_group": "Pna2_1", "property": "effective masses", "method": {"name": "r²SCAN without spin–orbit coupling or phonons, as the bare bands' conductivity masses, averaged over each edge's carriers at 300 K", "program": "The DFT code and BoltzTraP2 26.3.1", "known_error": "We have no test on magnets, whose masses depend strongly on the functional."}, "notes": ["A carrier's mass is the harmonic mean over directions.", "The distance to the next band is the least at one k-point, among the states within 0.1 eV of the edge.", "The moments are held in their order, which a real crystal may have lost at 300 K. Another order, even of nearly the same energy, can halve or double a heavy mass.", "Values are capped at 50 mₑ. A heavier mass is only rough, and the interpolation's noise can make it far too light.", "Coordinates of k are in the reciprocal axes of the conventional cell.", "The remaining notes are on the crystal's structure and ground state.", "r²SCAN can choose the wrong magnetic order, or give one to a crystal that really has none."], "caution": "Some of these results are doubtful; see the notes after them.", "structure": {"cell": {"a": 13.689, "b": 8.01, "c": 6.45}, "sites": [["Li", "4a", 0.0803, 0.2467, 0], ["Li", "4a", 0.1648, 0.9977, 0.4978], ["Mn", "4a", 0.1657, 0.4935, 0.4969], ["Sn", "4a", 0.0852, 0.7441, 0.9961], ["S", "4a", 0.0804, 0.2478, 0.6189], ["S", "4a", 0.0887, 0.7439, 0.6226], ["S", "4a", 0.1669, 0.4983, 0.1215], ["S", "4a", 0.1668, 0.9916, 0.1184]], "relaxed_in": "r²SCAN", "starting_structure": "a calculated one from the Materials Project"}, "values": {"electron_mass_mₑ": 1.4, "electron_masses_by_direction_mₑ": {"along b": 0.98, "along c": 1.0, "along a": 16}, "electron_density_of_states_mass_mₑ": 2.8, "effective_density_of_conduction_states_at_300_K_per_cm3": 1.2e+20, "conduction_bottom_at": "near k = (0, 0, 0.43)", "distance_to_the_next_conduction_band_of_its_spin_eV": 0.0, "hole_mass_mₑ": 2.4, "hole_masses_by_direction_mₑ": {"along b": 1.1, "along c": 3.1, "along a": "over 50"}, "hole_density_of_states_mass_mₑ": 3.7, "effective_density_of_valence_states_at_300_K_per_cm3": 1.8e+20, "valence_top_at": "Γ", "distance_to_the_next_valence_band_of_its_spin_eV": 0.0}, "ground_state": {"method": "r²SCAN", "program": "dft", "energy_above_hull_meV_per_atom": 0, "magnetic_order": "antiferromagnetic"}, "notes_on_the_results": {"notes": ["Holes, whose edge lies at Γ: 1.06 mₑ along b, 3.15 along c and 68 along a, with a harmonic mean of 2.36. Their density-of-states mass, with all bands and valleys, is 3.69 mₑ. At the edge's own wavevector, the next band of its spin lies 0.02 eV lower. Among the states within 0.1 eV of the edge, that vertical distance falls to zero.", "HSE06 puts the conduction bottom at Γ, so the electrons' masses may differ from these.", "The remaining notes are on the crystal's structure and ground state.", "Without a U, the gap in r²SCAN of a compound with moments on an open d shell can be several times too narrow."]}, "run_times": {"this_property": ["r²SCAN single point with band energies, 6 runs (32 atoms, 60 k-points, spin-polarised): from 65 s (bands at 32 k-points) to 3.7 min (bands at 320 k-points) on 16 vCPUs (AMD EPYC), summing to 16 min.", "BoltzTraP2, band interpolation and Boltzmann transport (32 atoms, 20 bands, 645 irreducible k-points): 31 s on 4 vCPUs (AMD EPYC).", "Together these used 4.4 vCPU-hours."]}}